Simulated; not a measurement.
{"fragment": "BHN(CH3)2", "formula": "BC2H7N", "face": "W(110)", "about": "Part of a network of reactions for the thermal atomic layer deposition of W on itself. The slab was cut from the crystal at rev-vdW-DF2's lattice (a = 3.172 Å), and is 6.7 Å thick, with its lowest 50% of atoms held. In rev-vdW-DF2's tests of this slab with Cl, CO and an adatom, a finer k-mesh than the energies' moved an energy of adsorption by up to 0.04 eV (2.1%), a wider cell (where the site was the same) by 0.010 eV (0.5%), and more held layers by 0.02 eV (0.8%), where the percentages are of those energies' mean size.", "method": "Plane-wave PAW DFT. rev-vdW-DF2 made the structures and vibrations, from starts that learned potentials proposed, and r²SCAN+rVV10, optB88-vdW and RPBE are single points on those structures. optB88-vdW is close kin to rev-vdW-DF2, so their agreement shows little, and RPBE has no dispersion, so it binds large fragments too weakly. A star marks what is adsorbed. Each fragment is alone in its cell on a clean face, where a film that grows is crowded and rough. Energies are electronic, with no zero-point energy unless they say so. The slab is W64, with its lowest 32 atoms held, in a cell of 1.14 nm² by 25 Å, with a dipole correction. Its k-mesh is 3×3 for structures and 3×3 for energies, which are extrapolated from a Gaussian smearing of 0.2 eV. Each energy had a search for lower electronic states. rev-vdW-DF2's also tested for a magnet, and the other methods have spin only where it found one. Free molecules and solids were relaxed in rev-vdW-DF2 too, in cells and meshes of their own, and each method has one cutoff for them and the slab. Atoms count as bonded within 1.22 times the sum of their covalent radii plus 0.1 Å, and hollows of different stacking aren't told apart. Wavenumbers are with the slab held still, so by the reduced mass the stretch of a bond to one of its atoms is too low, by up to about half where that atom is much the lighter.", "search": "The learned potential PET-MAD relaxed 112 starts, which were made by docking it at random sites. It then tried 64 changes to the lowest. Another learned potential relaxed 144 more starts. DFT relaxed 4 of the proposed structures.", "known_errors": ["Against 9 binding energies of H, O and small molecules on Ru, Rh and Ir, derived from measurements, the mean absolute error was 0.33 eV (29% of the mean size) in rev-vdW-DF2, 0.49 (43%) in r²SCAN+rVV10, 0.33 (29%) in optB88-vdW and 0.29 (25%) in RPBE. In rev-vdW-DF2, all of them were too strong. RPBE's error is mostly that of NH₃ and two alkanes, which it binds too weakly or not at all. In rev-vdW-DF2, 7 differences between them of over 0.2 eV (0.61 on average) were 25% off, and 100% had the right sign. So rev-vdW-DF2 missed our pass mark (0.2 eV and 25%, with differences under 50% off and 85% right in sign). Trends between faces are barely tested. No measured case had a halogen, a precursor or a large ligand, or was on Mo or a compound.", "A random 75 early fragments were searched again, about three times as hard and from another seed. In rev-vdW-DF2 that found a state over 0.1 eV lower (3% of a mean formation energy) in 6 of them, by at most 0.8 eV. The larger ones among them had had about 50 to 65 starts on PET-MAD, where later ones have 112."], "formation_energy_eV": {"reaction": "BH3(g) + NH3(g) + 2 CH4(g) → BHN(CH3)2* + 3.5 H2(g)", "rev-vdW-DF2": -1.8, "r²SCAN+rVV10": -1.87, "optB88-vdW": -1.66, "RPBE": -0.36, "range": "1.51 eV, 106% of their mean size (0.21 eV without RPBE)", "signs": "agree"}, "in_rev-vdW-DF2": {"bonded": "B to 3 W; H to 1 W; N to 1 W", "bonds_to_the_slab_Å": {"B1–W(s)": [2.16, 2.27, 2.52], "H2–W(s)": [1.94], "N3–W(s)": [2.36]}, "own_bonds_Å": {"B1–H2": 1.3, "B1–N3": 1.48, "N3–C4": 1.48, "N3–C8": 1.48}, "bader_charge_e": -0.62, "bader_charges_e": {"B1": 0.58, "N3": -1.39, "C4": 0.3, "C8": 0.3}, "work_function_eV": {"clean": 5.02, "with_it": 4.24}, "d_band_centre_of_the_bonded_atoms_when_clean_eV": 0.0, "largest_move_of_a_slab_atom_Å": 0.1, "wavenumbers_cm-1": "66 85 108 196 217 237 240 367 430 452 465 551 831 1003 1044 1073 1117 1126 1248 1263 1379 1404 1410 1425 1435 1444 1871 2899 2906 2969 2976 2988 3007", "poses_and_their_eV_above_it_on_the_structures_mesh": [["B to 3 W; H to 1 W; N to 1 W", 0.0], ["B to 3 W; H to 1 W; N to 1 W", 0.16], ["B to 3 W; H to 1 W; N to 1 W", 0.21], ["B to 3 W; H to 1 W", 0.37]], "structure_Å": "B1 0.00 0.00 1.58; H2 -0.41 -1.17 1.98; N3 0.87 0.87 2.40; C4 1.94 0.22 3.19; H5 2.76 0.94 3.36; H6 2.35 -0.64 2.64; H7 1.54 -0.12 4.16; C8 0.28 1.97 3.19; H9 -0.08 1.59 4.16; H10 1.05 2.74 3.37; H11 -0.56 2.42 2.64; W(s) -0.66 -1.40 0.07; W(s) -1.58 1.19 0.02; W(s) 1.21 1.22 0.09"}, "run_times": ["a search for a fragment's poses with the learned potential PET-MAD (75 atoms): 338 s on 16 vCPUs (Intel Xeon).", "relaxations with a learned potential, and not DFT (75 atoms): 21 s on one shared H100.", "rev-vdW-DF2 relaxation of a slab, 5 runs (64 to 75 atoms): 78 to 279 s each on 16 vCPUs (AMD EPYC, Intel Xeon).", "rev-vdW-DF2 single point on a slab, with a search for lower electronic states, 3 runs (64 to 75 atoms): 122 to 1,014 s each on 16 vCPUs (AMD EPYC, Intel Xeon).", "r²SCAN+rVV10 single point on a slab, with a search for lower electronic states, 2 runs (64 to 75 atoms): 151 to 203 s each on 16 vCPUs (AMD EPYC).", "optB88-vdW single point on a slab, with a search for lower electronic states, 2 runs (64 to 75 atoms): 45 to 102 s each on 16 vCPUs (AMD EPYC, Intel Xeon).", "RPBE single point on a slab, with a search for lower electronic states, 2 runs (64 to 75 atoms): 29 to 77 s each on 16 vCPUs (AMD EPYC, Intel Xeon).", "rev-vdW-DF2 force constants of an adsorbate by finite differences in the DFT code, 2 runs (75 atoms): 1,172 to 1,243 s each on 16 vCPUs (AMD EPYC, Intel Xeon)."]}